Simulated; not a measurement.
{"formula": "Y3C2Sb", "space_group": "P6_3/mmc", "property": "optical response and colour of a metal", "method": {"name": "r²SCAN", "program": "dft", "known_error": "In our tests on 21 metals, its reflectance near 633 nm missed the measured one by 4 percentage points in the median, but by 19 to 28 in copper, TiN and AuAl₂, and in an earlier test by 38 in VN."}, "notes": ["The spectrum is that of independent particles, without local fields or spin–orbit coupling. The free electrons' damping isn't calculated, but taken as 0.1 eV. The transitions between bands are smeared by 0.1 eV, and their lifetimes, which would smooth peaks and dips, are left out.", "A reflectance is a flat surface's at normal incidence, and the colour is that of its mirror reflection in daylight. They and ε are means over polarisations. The film is free-standing and has that mean ε, and the sunlight is AM1.5G. The sphere is far smaller than the wavelength, and a value for a range is a mean over photon energy. The dip is the lowest clear local minimum from 390 to 750 nm, and its place is only rough.", "These are the figures of the magnetic order that is given, and can change much with that order. The plasma energy and colour can be far off if the moments are false.", "The lowest plasmon is taken as the first energy at which ε₁ rises through zero with an ε₂ under 2, or under 5 if that zero is sharp. The strongest peak of energy loss can lie far higher. Over 8 eV ε₁ often grazes zero, so the plasmon can be many eV wide, and another zero could have counted. Its energy hasn't been tested against measurement."], "caution": "The crystal's structure or ground state is in some doubt; see the notes after the results.", "structure": {"cell": {"a": 3.618, "c": 21.595}, "sites": [["Y", "2a", 0, 0, 0], ["Y", "4f", "1/3", "2/3", 0.1292], ["C", "4f", "1/3", "2/3", 0.5729], ["Sb", "2b", 0, 0, 0.25]], "relaxed_in": "r²SCAN", "starting_structure": "a calculated one from the Open Quantum Materials Database"}, "values": {"unscreened_plasma_energy_of_free_electrons_eV": 4.11, "least_unscreened_plasma_energy_over_polarisations_eV": 0.98, "polarisation_of_plasmon_and_onset": "across c", "lowest_plasmon_eV": 13.89, "interband_onset_eV": null, "reflectance_percent": {"450 nm": 37, "550 nm": 47, "633 nm": 46, "650 nm": 44}, "permittivity_at_633_nm": {"ε1": 4.1, "ε2": 13}, "dip_in_reflectance": {"wavelength_nm": 410, "reflectance_percent": 30}, "interband_ε2": {"0.5 eV": 21, "0.75 eV": 15, "1 eV": 9.7, "1.25 eV": 8.3, "1.5 eV": 8.2, "2 eV": 13, "3 eV": 6.5, "5 eV": 5.7}, "colour_CIELAB": {"L*": 74, "a*": -3, "b*": 10, "C*": 10}, "sunlight_absorbed_by_an_opaque_piece_percent": 52, "daylight_through_a_10_nm_film_percent": 38, "width_of_hyperbolic_range_eV": 0.23, "absorption_of_a_small_sphere_in_water_um2_per_um3": {"400 to 700 nm": 21, "700 to 1350 nm": 8.5}, "mean_interband_ε2_from_800_to_2500_nm": 12}, "ground_state": {"method": "r²SCAN", "program": "dft", "energy_above_hull_meV_per_atom": 178, "magnetic_order": "ferromagnetic", "kind_of_order_is_decided_in_this_method": false}, "notes_on_the_results": {"notes": ["The free electrons' plasma energy is 4.11 eV (5.0 across c and 1.0 along c). The plasmon is given for light polarised across c, where the crystal conducts best. That polarisation's ε₁ first rises through zero at 1.63 eV, but with an ε₂ of 9.4 that is too damped to count as a plasmon. The lowest zero that is sharp, or has little loss, is the plasmon at 13.89 eV.", "Up to 8 eV, the mean ε₂ of the transitions between bands has local peaks of 13 at 2.0 eV and 8.6 at 4.0 eV. For light polarised across c, the ε₂ of the transitions between bands is already over 1 at 0.3 eV, the lowest energy that is looked at, so no onset is given. A clear window, in which it stays under 1 just above the plasmon, is looked for only where the plasmon lies under 5 eV.", "At 633 nm, by axis, ε is −0.51 + 16i across c and 13 + 7.9i along c. Depending on the polarisation, it reflects 50% across c and 37% along c, a contrast of 14 points by the unrounded values.", "Between 0.5 and 5 eV, a small sphere of it in water absorbs with its most prominent peak at 2.79 eV, where its cross-section for each volume is 32 μm² per μm³ and ε is −0.44 + 6.3i for the polarisation that absorbs most. By 5 eV that cross-section has risen further, to 62. The sphere's plasmon needs ε₁ near −3.5 and a small ε₂.", "From 0.91 eV to 1.14 eV the crystal is hyperbolic: ε₁ is negative for one polarisation and positive for another, and in both larger in size than ε₂. The loss matters least at 0.96 eV, where ε is −20 + 15i across c and 7.5 + 5.6i along c. Its lower end is set by the positive ε₁, and just beyond it ε is 6.1 + 6.5i along c. Its upper end is set by the negative ε₁, and just beyond it ε is −11 + 11i across c. The next widest such range is from 0.30 to 0.52 eV.", "The remaining notes are on the crystal's structure and ground state.", "The magnetic order is undecided, since a rougher run with opposed spins, which are slight within the atomic spheres, ended near or below parallel spins and wasn't followed up. DFT often gives a metal weak moments that the real one lacks, so this one's may not be real."]}, "run_times": {"this_property": ["r²SCAN single point with independent-particle optics (12 atoms, 588 k-points, 159 bands, k·p interpolation between the k-points, spin-polarised): 1.7 min on 16 vCPUs (Intel Xeon)."]}}